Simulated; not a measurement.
{"formula": "Rb2KAu3As2", "space_group": "R-3m", "property": "relaxed structure and formation energy", "method": {"name": "r²SCAN+rVV10", "program": "dft"}, "notes": ["A learned potential took the relaxation's first steps, and DFT finished it. No distortion of lower symmetry was looked for, except any that an order of spins or orbitals brings, so the crystal may be unstable against one.", "The values with spin–orbit coupling rest on a further run, with no atom moved. All the others leave it out.", "The hull is built from a list of measured and predicted phases of these elements, in the same method. Most of those were relaxed by a learned potential and then loosely by DFT, which in a few left the potential's cell as it was.", "In our tests the cohesive energies of 22 transition metals missed by 0.4 eV per atom on average, and a compound carries its elements' errors in proportion.", "The formation energy is relative to bcc Rb, bcc K, fcc Au and grey As.", "Our list of phases has no other structure of this formula, so none was compared.", "The gap in r²SCAN+rVV10 is typically 20 to 30% too narrow, by our tests.", "With spin–orbit coupling a gap in r²SCAN+rVV10 is usually too narrow, so it needn't be nearer the real one than the gap without."], "values": {"formation_energy_eV_per_atom": -0.525, "energy_above_hull_meV_per_atom": 27, "cohesive_energy_eV_per_atom": 3.04, "band_gap_eV": 1.37, "gap_is_direct": false, "least_direct_gap_eV": 1.49, "density_g_per_cm3": 6.86, "volume_Å3_per_atom": 28.77, "magnetic_order": "none", "formation_energy_with_spin_orbit_eV_per_atom": -0.516, "band_gap_with_spin_orbit_eV": 1.23, "least_direct_gap_with_spin_orbit_eV": 1.23, "dimensions_of_bonding": 3, "is_polar": false, "nearest_neighbours_Å": {"Au–As": 2.5, "Rb–As": 3.35, "K–Au": 3.86}, "neighbours": {"Rb": "4 As (1 at 3.35 and 3 at 3.60 Å), 1 Rb at 3.49 Å, 6 Au at 3.57 Å and 3 K at 3.97 Å", "K": "6 Au at 3.86 Å, 6 Rb at 3.97 Å and 6 As at 3.97 Å", "Au": "2 As at 2.50 Å (180° apart), 4 Au at 3.12 Å, 4 Rb at 3.57 Å and 2 K at 3.86 Å", "As": "3 Au at 2.50 Å, 4 Rb (1 at 3.35 and 3 at 3.60 Å) and 3 K at 3.97 Å"}, "lowest_mixture_of_other_formulas": [{"formula": "Rb3Au3As2", "space_group": "R-3m", "share_of_atoms": 0.5, "formation_energy_eV_per_atom": -0.547, "structure_is_by_analogy": true}, {"formula": "RbK2Au3As2", "space_group": "R-3m", "share_of_atoms": 0.5, "formation_energy_eV_per_atom": -0.557, "structure_is_from": "OQMD"}], "energy_above_that_mixture_meV_per_atom": 27}, "structure": {"cell": {"a": 6.237, "c": 20.492}, "sites": [["Rb", "6c", 0, 0, 0.4149], ["K", "3a", 0, 0, 0], ["Au", "9d", 0.5, 0, 0.5], ["As", "6c", 0, 0, 0.2516]], "relaxed_in": "r²SCAN+rVV10", "before_relaxation": {"source": "a calculated one, made by putting other elements into a structure from the Materials Project or the Crystallography Open Database and relaxing it with the learned potential PET-OMat", "space_group": "R-3m", "cell": {"a": 6.572, "c": 20.416}, "sites": [["Rb", "6c", 0, 0, 0.4134], ["K", "3a", 0, 0, 0], ["Au", "9d", 0.5, 0, 0.5], ["As", "6c", 0, 0, 0.2475]]}}, "notes_on_the_results": {"notes": ["No moments survive from a start with parallel spins.", "The band gap is indirect, from the zone-boundary point k = (0, 0.5, 1) to the zone-boundary point k = (0, 0, 1.5). The least direct gap lies at the zone-boundary point k = (0, 0, 1.5). Here k is in the reciprocal axes of the conventional cell."], "on_the_method": {"known_error": "On compounds with a large volume per atom in our tests, it missed measured formation enthalpies by 0.06 eV per atom and volumes by 1.7% on average. Its competing phases and elements may have used any of our builds. Put on one zero, their energies agreed within 0.13 meV per atom in nine of ten, but about one magnetic run in fifty ended in another state."}}, "run_times": {"relaxation_and_ground_state": ["The learned potential PET-MAD, first guess at the structure, which DFT may not use (8 atoms): 10 s on 4 vCPUs (AMD EPYC).", "r²SCAN+rVV10 single point, 3 runs (8 atoms): from 10 s (25 k-points) to 24 s (196 k-points) on 4 vCPUs (Intel Xeon), summing to 46 s.", "r²SCAN+rVV10 relaxation (8 atoms, 50 k-points, 6 steps): 26 s on 4 vCPUs (Intel Xeon).", "r²SCAN+rVV10 single point with band energies, 2 runs (8 atoms, 50 k-points): 19 s (bands at 24 k-points) and 27 s (bands at 49 k-points) on 4 vCPUs (Intel Xeon).", "r²SCAN+rVV10+SOC single point with band energies (8 atoms, 25 k-points, bands at 8 k-points): 24 s on 4 vCPUs (Intel Xeon).", "r²SCAN+rVV10+SOC single point with band energies (8 atoms, 25 k-points, with a search for the band edges over many further k-points): 9 s on 16 vCPUs (Intel Xeon).", "Together these used 13 vCPU-minutes."]}}